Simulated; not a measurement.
{"formula": "Fe2CoNi5", "space_group": "Pbam", "property": "magnetocrystalline anisotropy and orbital moments", "method": {"name": "r²SCAN with spin–orbit coupling, in the projected form, by second variation, summed by tetrahedra, without the spins' canting", "program": "dft", "known_error": "On 20 ferromagnetic metals in our tests, given their measured structures and orders, it had the measured easy direction for 16 and the anisotropy constant within a factor of two for 10, but another order can reverse its sign. r²SCAN has no unique form for spins that can tilt. On 60 random magnets with small cells, in the DFT code but with smearing, older PAW data and coarser k-meshes, the spin–orbit part in its multicollinear form, which we trust less, differed from the projected form's by a median of 21%, and had the other sign for 6."}, "notes": ["The anisotropy is for 0 K, and includes the dipolar energy. We haven't tested the orbital moments against measurements.", "An element's sites are numbered as they come in the structure.", "The remaining notes are on the crystal's structure and ground state.", "r²SCAN puts the magnetic metals Cr, Fe and Co too low in energy beside many of their compounds, so one that has been made can seem unstable, most of all where that element is among its competing phases.", "r²SCAN can give a metal moments that are too large, or that the real one lacks, and can choose the wrong order."], "caution": "Some of these results are doubtful; see the notes after them.", "values": {"anisotropy_constant_MJ_per_m3": 0.042, "anisotropy_energy_meV_per_magnetic_atom": 0.0029, "easy_axis": "a", "hard_axis": "c", "direction_is_clear_of_the_k_point_error": false, "spin_magnetisation_T": 1.52, "orbital_moments_μB": {"spins along a": {"Fe": 0.05, "Co": 0.065, "Ni1": 0.044, "Ni2": 0.042, "Ni3": 0.043}, "spins along b": {"Fe": 0.05, "Co": 0.066, "Ni1": 0.043, "Ni2": 0.042, "Ni3": 0.044}}}, "structure": {"cell": {"a": 4.98, "b": 9.967, "c": 3.501}, "sites": [["Fe", "4g", 0.2428, 0.1232, 0], ["Co", "2b", 0, 0, 0.5], ["Ni", "2d", 0, 0.5, 0.5], ["Ni", "4g", 0.2427, 0.3736, 0], ["Ni", "4h", 0.0081, 0.7497, 0.5]], "relaxed_in": "r²SCAN", "starting_structure": "a calculated one from the Alexandria database"}, "ground_state": {"method": "r²SCAN", "program": "dft", "energy_above_hull_meV_per_atom": 10, "magnetic_order": "ferromagnetic"}, "notes_on_the_results": {"notes": ["Spin–orbit coupling is added to the collinear state by second variation. In r²SCAN the spin moments within atomic spheres are Fe 3.12, Co 1.84, Ni1 0.80, Ni2 0.79, Ni3 0.80 μB. The magnetic atoms are taken to be those of Fe, Co, Ni1, Ni2 and Ni3.", "The easiest direction comes out as a. Spins along b cost 0.0029 meV per magnetic atom more, and along c, the hardest, 0.0038. The barrier between the first two is K = 0.042 MJ/m³, to within about 0.023 from the k-points and how they are summed. K is too near its error, so which direction is easier isn't settled.", "In meV per magnetic atom, the energy along b less that along a is made of +0.0034 from spin–orbit coupling in second variation with smearing, −0.0006 from removing the smearing and +0.0000 from the dipolar fields between the atoms (without a sample's shape). Half the change in each element's spin–orbit energy is Fe −0.0002, Co −0.0014, Ni +0.0050. That splits what two elements cause together equally between them, and would add up to the first part if second order were exact.", "Orbital moments are means over a site's atoms, projected on orthogonalised (Löwdin) atomic orbitals, in second variation, and positive where parallel to the atom's spin.", "The anisotropy field 2|K|/M would be 0.069 T and the hardness 0.15, but no field, magnetic hardness or energy product is given as a value, since K's sign isn't settled.", "The dipolar part is summed over the spin density of the run without spin–orbit coupling. It leaves out each atom's field on itself, taking an atom to be all the points that lie nearest to it.", "In its projected form, r²SCAN sees the spin density only along the direction that is being tested, so a tilt of the spins away from that direction has no exchange field. Symmetry lets the spins cant when they lie along some of these directions. The projected form leaves out the energy of that canting, which can exceed the whole anisotropy, and reverse its sign.", "The finest k-mesh has 1,728 points. The directions' energies are summed on it by tetrahedra, which have no smearing but converge more slowly with the k-mesh. The density, the spin and orbital moments and the elements' shares have a Gaussian smearing of 0.1 eV. The PAW data and the cutoff, of 561 eV, are the defaults of the DFT code."]}, "run_times": {"this_property": ["r²SCAN single point (16 atoms, 216 k-points, spin-polarised): 28 s on 8 vCPUs (Intel Xeon).", "NumPy and SciPy, dipolar sum over the spin density: 5 s on 8 vCPUs (Intel Xeon).", "r²SCAN single point with force-theorem magnetic anisotropy, continued from the converged state (16 atoms, 216 k-points, 1,728-point k-mesh for the non-self-consistent bands, spin-polarised): 5.0 min on 8 vCPUs (Intel Xeon).", "Together these used 45 vCPU-minutes."]}}